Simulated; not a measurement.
{"subject": "A step of wet etching: the Al–O bond of Al(OH)₂(H₂O)–OAl(OH)₂(H₂O), attacked in water by oxalic acid, with 3 further water molecules", "context": "The cluster is a free molecule that stands for one site of Al₂O₃, with no lattice to hold it. A metal starts with at most four neighbours here, fewer than it has in many solids, and so may react far more easily than its film. Its levels include its uptake of water, which is taken to be fast, so they aren't like for like with a nonmetal's. It can take up only the case's own few waters, which it shares with any second metal, so it may still have too few. The etchant is met in oxalic acid. Clusters and etchants are crossed systematically, so this needn't be a workable etch, and one step's rate isn't a film's etch rate.", "cluster_smiles": "[OH][Al]([OH])(<-[OH2])[O:2][Al:1]([OH])([OH])<-[OH2]", "etchant_smiles": "[OH:3]C(=O)C(O)=O", "numbered_atoms": "1 is the centre, 2 leaves it, and 3 or an atom like it attacks. Protons on N, O, S and halogens are free to move, so the names are of the starting forms.", "total_charge": 0, "method": {"search": "A learned potential (OrbMol-v2), with a correction for the solvent that we fitted to DFT, searched at random for the complexes, intermediates and saddles, with protons passing directly or by way of the other molecules. It kept only paths on which the named etchant breaks the named bond, though a water may bind the centre too, and which leave the cluster's other bonds whole. So an attack by another of the molecules, on another bond or on a capping group may be faster. It also left out structures with a further bridge to a metal, which can be much lower. Most of that search ran on a quicker network that we taught to copy the potential, which then refined the lowest. A second search tried more of the waters on each metal, and other ways of sharing them and their protons, at the minima and saddles of the likelier paths, and a third did so again at those that then seemed to decide the barrier. DFT converged those that seemed clearly lower, and ωB97M-V chose among them. B3LYP-D4 binds each of a metal's ligands about 10 kJ/mol more weakly than ωB97M-V. That, and its liking for H₃O⁺, were then allowed for in choosing those forms, the paths and the side wells. All structures are closed shells, so no path by way of radicals, or of the solid's own electrons and holes, was searched.", "structures_and_vibrations": "B3LYP-D4 in PySCF, in a C-PCM continuum of water with SMD's radii (but at least 2 Å for metals), then converged the lowest candidates, followed each saddle downhill to both its ends by relaxations in short steps, and gave the vibrations, by differences of its forces. Its basis is def2-SVP on H to F, and def2-TZVP on heavier atoms without the main groups' f functions, with diffuse functions on N, chalcogens and halogens. Every structure, vibration and energy here is from DFT or beyond. ", "energies": "Final energies are single points by PySCF, in the def2-TZVPD basis with density fitting, in SMD's continuum of water at 25 °C, with SMD18's radii for Br and I and at least 2 Å for each metal. Elements past Kr have def2's scalar-relativistic core potentials, and there is no other relativity, no spin–orbit coupling and no counterpoise correction. The second continuum is C-PCM, with 1.2 times the van der Waals radii (1.32 Å for H, and at least 2.4 Å for metals) and no surface tensions. The values in a vacuum are on the same structures. There most ions with two or more negative charges don't bind their last electrons, which only the basis holds in. CCSD(T) is a composite estimate of its basis limit in a vacuum, with ωB97M-V's solvation energy added: Hartree–Fock in quadruple zeta, MP2's correlation extrapolated from triple and quadruple zeta (both by PySCF), and Psi4's DLPNO-CCSD(T) less its local MP2 in triple zeta, with its normal cut-offs, but for a tight one on pairs and looser ones on triples. The bases are jun-cc-pV(n+d)Z for H, B to F and Al to Cl, cc-pwCVnZ for the d block, and aug-cc-pwCVnZ less its highest diffuse shell for the heavier p block, with core potentials from Cu on. The d block's outer cores and the heavier p block's d shells are correlated, and other cores are frozen. On 14 small reactions of ours, the local approximation was 0.014 eV (0.6% of their mean size) from canonical CCSD(T) on average, and at most 0.04 eV (3%), and bound every complex a little too weakly.", "charges_and_bond_orders": "Charges, Wiberg's bond orders (both in intrinsic atomic orbitals) and frontier levels are ωB97M-V's in SMD. Atoms are numbered by their lines in that point's own structure, and angles are in degrees.", "free_energies": "A free energy adds to each method's energy the zero-point and thermal terms of a rigid rotor and harmonic oscillator, with Grimme's free-rotor entropy for soft modes, at 1 mol/L. Each state is the lowest arrangement that was found for it, with no symmetry number or entropy of conformers, so values are for one bond. Changes of conformer and of hydrogen bonds, the moves of protons away from an intermediate's centre or within the reactants' and products' complexes, and a metal's uptake of water are all taken to be fast.", "barriers_and_rates": "The barrier is the largest rise in free energy along the path, from the separate reactants, their complex, or any intermediate that is reached before that rise's top. B3LYP-D4, with estimated thermal terms, judges which minima off the path are so reached. But where such a minimum seemed deep enough to raise the barrier, and its way in lay within about 30 kJ/mol of that top, ωB97M-V at 25 °C settles it for all methods. Every method's barrier is along the path that is lowest by ωB97M-V, which needn't be its own lowest. Rates are Eyring's, with no tunnelling or recrossing. The continuum is that of pure water at 25 °C at every temperature, which is a rough stand-in for a hot or concentrated bath, and its own entropy is counted in the energy. Bringing molecules together costs a gas's entropy here, so a barrier from the separate reactants probably grows too fast with temperature, by roughly 15 kJ/mol in 100 K, and these rates give no reliable activation energy."}, "known_errors": "These calculations missed their check against measurements, in every method. On 31 measured rates of molecules in water, ωB97M-V's barriers are 13 kJ/mol (17%) off on average, which is over a hundredfold in rate. It orders 49 of 53 clearly different pairs of molecules' rates rightly, but its differences are about as far off as the measured ones are large. Against 19 etch rates of Si, Ge and their compounds, each taken as one site's barrier, it's 27 kJ/mol (30%) off, and orders only 16 of 21 clear pairs rightly, so it doesn't predict selectivities. Its 22 activation energies are 30 kJ/mol (51%) too low on average. No molecule tested an oxidation, fluoride's attack on Si, or any bond of Si or Ge but Si–O, and nothing tested HfO₂, ZrO₂, a low-k film or any III–V compound but AlN. For metals, ωB97M-V's barriers are 15 kJ/mol (29%) too low on average for eight exchanges on dissolved Al and Ga. Against nine etch rates of metals' oxides they are 44 (54%) too low, and order only 8 of 14 clear pairs rightly. In our own tests, three new searches in place of the one, with an earlier and less thorough way of following them up, moved 102 barriers by 4 kJ/mol (6%) on average, 13 of them by over 10, and by at most 26. Converging and vibrating the structures again in a triple-zeta basis on every atom moved 21 smaller cases' barriers by 1.2 kJ/mol (1.4%) on average, and by at most 4. The forces leave out the grid's response. Adding it, on a finer grid, moved 34 structures' free energies by 0.3 kJ/mol on average (0.4% of a typical barrier), and by at most 3.", "separate_reactants": {"about": "The zero of every level is the cluster alone at 1 mol/L, and the etchant together with its waters at 1 mol/L, each in the continuum. The cluster's form has OH(Al) and OH(Al)(Al) in place of the named form's O(Al)(Al) and OH₂(Al), since none was found that is clearly lower by ωB97M-V. Its metal has taken up no more water there, so the other levels include any that it then binds.", "cluster": {"centre": "Al6", "centre's_charge": 1.58, "centre's_neighbours": [{"atoms": "Al6–O5", "group": "OH(Al), which leaves", "length_ang": 1.843, "bond_order": 0.41, "charge": -0.9, "hydrogen_bonds_accepted": 0}, {"atoms": "Al6–O7", "group": "OH", "length_ang": 1.738, "bond_order": 0.66, "charge": -0.99, "hydrogen_bonds_accepted": 0, "angle_from_the_leaving_atom": 109}, {"atoms": "Al6–O8", "group": "OH", "length_ang": 1.74, "bond_order": 0.66, "charge": -0.99, "hydrogen_bonds_accepted": 0, "angle_from_the_leaving_atom": 112}, {"atoms": "Al6–O9", "group": "OH", "length_ang": 1.78, "bond_order": 0.53, "charge": -0.9, "hydrogen_bonds_accepted": 1, "angle_from_the_leaving_atom": 97}], "highest_filled_eV": -10.886, "lowest_empty_eV": 0.419}, "etchant_with_its_waters": {"molecules": "C₂H₂O₄ + 3 H₂O", "highest_filled_eV": -10.812, "imaginary_modes_counted_as_real_per_cm": ["71i"]}}, "mechanism": "binding first: the metal takes a new group, beside its waters or in place of one, and the bond breaks afterwards", "lowest_path_found": [{"point": "the reactants' complex", "molecules": "Al₂H₁₃O₉⁺ + C₂HO₄⁻ + H₂O", "free_energy_at_25_C_kJ_per_mol": {"ωB97M-V": -50.5, "PBE0-D3(BJ)": -48.9, "r²SCAN-D4": -60.2, "LC-ωPBE-D3(BJ)": -49.1, "ωB97M-V in C-PCM": -58.9}, "energy_without_thermal_terms_by_ωB97M-V_kJ_per_mol": -137.6, "centre": "Al6", "centre's_charge": 1.48, "centre's_neighbours": [{"atoms": "Al6–O5", "group": "OH(Al), which leaves", "length_ang": 1.918, "bond_order": 0.37, "charge": -0.88, "hydrogen_bonds_accepted": 0}, {"atoms": "Al6–O7", "group": "OH₂", "length_ang": 1.946, "bond_order": 0.35, "charge": -0.72, "hydrogen_bonds_accepted": 0, "angle_from_the_leaving_atom": 87}, {"atoms": "Al6–O8", "group": "OH₂", "length_ang": 1.948, "bond_order": 0.35, "charge": -0.72, "hydrogen_bonds_accepted": 0, "angle_from_the_leaving_atom": 86}, {"atoms": "Al6–O9", "group": "OH", "length_ang": 1.794, "bond_order": 0.58, "charge": -1.01, "hydrogen_bonds_accepted": 0, "angle_from_the_leaving_atom": 175}, {"atoms": "Al6–O16", "group": "OH₂", "length_ang": 1.958, "bond_order": 0.35, "charge": -0.72, "hydrogen_bonds_accepted": 0, "angle_from_the_leaving_atom": 90}, {"atoms": "Al6–O17", "group": "OH₂", "length_ang": 1.952, "bond_order": 0.35, "charge": -0.72, "hydrogen_bonds_accepted": 0, "angle_from_the_leaving_atom": 86}]}, {"point": "saddle 1", "what": "Between the two ends of its descents, Al6–O12 forms.", "unstable_mode_per_cm": "88i", "that_mode_mostly_changes": ["Al6–O12"], "free_energy_at_25_C_kJ_per_mol": {"ωB97M-V": -16.6, "PBE0-D3(BJ)": -9.4, "r²SCAN-D4": -24.0, "LC-ωPBE-D3(BJ)": -13.7, "ωB97M-V in C-PCM": -9.9}, "energy_without_thermal_terms_by_ωB97M-V_kJ_per_mol": -101.4, "centre": "Al6", "centre's_charge": 1.53, "centre's_neighbours": [{"atoms": "Al6–O5", "group": "OH(Al), which leaves", "length_ang": 1.797, "bond_order": 0.47, "charge": -0.88, "hydrogen_bonds_accepted": 0}, {"atoms": "Al6–O7", "group": "OH₂", "length_ang": 1.845, "bond_order": 0.43, "charge": -0.74, "hydrogen_bonds_accepted": 0, "angle_from_the_leaving_atom": 110}, {"atoms": "Al6–O8", "group": "OH", "length_ang": 1.74, "bond_order": 0.66, "charge": -0.98, "hydrogen_bonds_accepted": 0, "angle_from_the_leaving_atom": 118}, {"atoms": "Al6–O12", "group": "O(C)", "length_ang": 2.631, "bond_order": 0.14, "charge": -0.61, "hydrogen_bonds_accepted": 1, "angle_from_the_leaving_atom": 76}, {"atoms": "Al6–O16", "group": "OH", "length_ang": 1.771, "bond_order": 0.58, "charge": -0.94, "hydrogen_bonds_accepted": 1, "angle_from_the_leaving_atom": 100}]}, {"point": "intermediate 1", "what": "an intermediate with the bond whole, and a new group other than water on the metal", "molecules": "Al₂C₂H₁₂O₁₂ + 2 H₂O", "free_energy_at_25_C_kJ_per_mol": {"ωB97M-V": -60.6, "PBE0-D3(BJ)": -53.0, "r²SCAN-D4": -66.4, "LC-ωPBE-D3(BJ)": -56.8, "ωB97M-V in C-PCM": -79.6}, "energy_without_thermal_terms_by_ωB97M-V_kJ_per_mol": -150.7, "centre": "Al6", "centre's_charge": 1.46, "centre's_neighbours": [{"atoms": "Al6–O5", "group": "OH(Al), which leaves", "length_ang": 1.884, "bond_order": 0.39, "charge": -0.9, "hydrogen_bonds_accepted": 0}, {"atoms": "Al6–O7", "group": "OH₂", "length_ang": 1.97, "bond_order": 0.34, "charge": -0.72, "hydrogen_bonds_accepted": 0, "angle_from_the_leaving_atom": 91}, {"atoms": "Al6–O8", "group": "OH", "length_ang": 1.803, "bond_order": 0.54, "charge": -0.95, "hydrogen_bonds_accepted": 1, "angle_from_the_leaving_atom": 92}, {"atoms": "Al6–O9", "group": "OH₂", "length_ang": 1.967, "bond_order": 0.34, "charge": -0.71, "hydrogen_bonds_accepted": 0, "angle_from_the_leaving_atom": 175}, {"atoms": "Al6–O15", "group": "O(C)", "length_ang": 1.931, "bond_order": 0.37, "charge": -0.6, "hydrogen_bonds_accepted": 0, "angle_from_the_leaving_atom": 86}, {"atoms": "Al6–O18", "group": "OH₂", "length_ang": 1.96, "bond_order": 0.35, "charge": -0.72, "hydrogen_bonds_accepted": 0, "angle_from_the_leaving_atom": 92}]}, {"point": "saddle 2", "what": "Between the two ends of its descents, Al6–O12 forms.", "unstable_mode_per_cm": "46i", "that_mode_mostly_changes": ["Al6–O12"], "free_energy_at_25_C_kJ_per_mol": {"ωB97M-V": -39.4, "PBE0-D3(BJ)": -30.9, "r²SCAN-D4": -40.8, "LC-ωPBE-D3(BJ)": -34.5, "ωB97M-V in C-PCM": -43.8}, "energy_without_thermal_terms_by_ωB97M-V_kJ_per_mol": -132.4, "centre": "Al6", "centre's_charge": 1.55, "centre's_neighbours": [{"atoms": "Al6–O5", "group": "OH(Al), which leaves", "length_ang": 1.788, "bond_order": 0.46, "charge": -0.91, "hydrogen_bonds_accepted": 0}, {"atoms": "Al6–O7", "group": "OH", "length_ang": 1.759, "bond_order": 0.56, "charge": -0.91, "hydrogen_bonds_accepted": 2, "angle_from_the_leaving_atom": 99}, {"atoms": "Al6–O9", "group": "OH", "length_ang": 1.751, "bond_order": 0.61, "charge": -0.93, "hydrogen_bonds_accepted": 1, "angle_from_the_leaving_atom": 103}, {"atoms": "Al6–O12", "group": "O(C)", "length_ang": 3.016, "bond_order": 0.04, "charge": -0.65, "hydrogen_bonds_accepted": 2, "angle_from_the_leaving_atom": 61}, {"atoms": "Al6–O14", "group": "O(C)", "length_ang": 1.772, "bond_order": 0.52, "charge": -0.68, "hydrogen_bonds_accepted": 0, "angle_from_the_leaving_atom": 112}]}, {"point": "intermediate 2", "what": "an intermediate with the bond whole, and a new group other than water on the metal", "molecules": "Al₂C₂H₁₀O₁₁ + 3 H₂O", "free_energy_at_25_C_kJ_per_mol": {"ωB97M-V": -107.0, "PBE0-D3(BJ)": -104.3, "r²SCAN-D4": -111.3, "LC-ωPBE-D3(BJ)": -106.4, "ωB97M-V in C-PCM": -118.9}, "energy_without_thermal_terms_by_ωB97M-V_kJ_per_mol": -194.5, "centre": "Al6", "centre's_charge": 1.47, "centre's_neighbours": [{"atoms": "Al6–O5", "group": "OH(Al), which leaves", "length_ang": 1.857, "bond_order": 0.41, "charge": -0.91, "hydrogen_bonds_accepted": 0}, {"atoms": "Al6–O7", "group": "OH₂", "length_ang": 1.923, "bond_order": 0.37, "charge": -0.73, "hydrogen_bonds_accepted": 0, "angle_from_the_leaving_atom": 95}, {"atoms": "Al6–O8", "group": "OH₂", "length_ang": 1.942, "bond_order": 0.36, "charge": -0.72, "hydrogen_bonds_accepted": 0, "angle_from_the_leaving_atom": 89}, {"atoms": "Al6–O9", "group": "OH₂", "length_ang": 1.937, "bond_order": 0.36, "charge": -0.72, "hydrogen_bonds_accepted": 0, "angle_from_the_leaving_atom": 91}, {"atoms": "Al6–O12", "group": "O(C)", "length_ang": 1.913, "bond_order": 0.38, "charge": -0.65, "hydrogen_bonds_accepted": 1, "angle_from_the_leaving_atom": 92}, {"atoms": "Al6–O14", "group": "O(C)", "length_ang": 1.891, "bond_order": 0.41, "charge": -0.66, "hydrogen_bonds_accepted": 0, "angle_from_the_leaving_atom": 176}]}, {"point": "saddle 3", "what": "Between the two ends of its descents, Al6–O5 breaks.", "unstable_mode_per_cm": "142i", "that_mode_mostly_changes": ["O5–Al6"], "free_energy_at_25_C_kJ_per_mol": {"ωB97M-V": -28.3, "PBE0-D3(BJ)": -30.9, "r²SCAN-D4": -38.8, "LC-ωPBE-D3(BJ)": -26.2, "ωB97M-V in C-PCM": -33.5}, "energy_without_thermal_terms_by_ωB97M-V_kJ_per_mol": -119.1, "centre": "Al6", "centre's_charge": 1.54, "centre's_neighbours": [{"atoms": "Al6–O5", "group": "OH(Al), which leaves", "length_ang": 2.745, "bond_order": 0.1, "charge": -0.9, "hydrogen_bonds_accepted": 1}, {"atoms": "Al6–O7", "group": "OH₂", "length_ang": 1.868, "bond_order": 0.42, "charge": -0.75, "hydrogen_bonds_accepted": 0, "angle_from_the_leaving_atom": 87}, {"atoms": "Al6–O8", "group": "OH₂", "length_ang": 1.832, "bond_order": 0.46, "charge": -0.74, "hydrogen_bonds_accepted": 0, "angle_from_the_leaving_atom": 83}, {"atoms": "Al6–O9", "group": "OH₂", "length_ang": 1.903, "bond_order": 0.38, "charge": -0.73, "hydrogen_bonds_accepted": 0, "angle_from_the_leaving_atom": 61}, {"atoms": "Al6–O12", "group": "O(C)", "length_ang": 1.887, "bond_order": 0.39, "charge": -0.65, "hydrogen_bonds_accepted": 1, "angle_from_the_leaving_atom": 90}, {"atoms": "Al6–O14", "group": "O(C)", "length_ang": 1.829, "bond_order": 0.46, "charge": -0.68, "hydrogen_bonds_accepted": 0, "angle_from_the_leaving_atom": 166}]}, {"point": "the products' complex", "molecules": "AlC₂H₈O₈⁺ + AlH₄O₄⁻ + 2 H₂O", "free_energy_at_25_C_kJ_per_mol": {"ωB97M-V": -93.9, "PBE0-D3(BJ)": -89.6, "r²SCAN-D4": -98.3, "LC-ωPBE-D3(BJ)": -92.7, "ωB97M-V in C-PCM": -99.2}, "energy_without_thermal_terms_by_ωB97M-V_kJ_per_mol": -177.4, "centre": "Al6", "centre's_charge": 1.47, "centre's_neighbours": [{"atoms": "Al6–O5", "group": "OH(Al), which leaves", "length_ang": 3.895, "bond_order": 0, "charge": -0.92, "hydrogen_bonds_accepted": 1}, {"atoms": "Al6–O7", "group": "OH₂", "length_ang": 1.92, "bond_order": 0.38, "charge": -0.72, "hydrogen_bonds_accepted": 0}, {"atoms": "Al6–O8", "group": "OH₂", "length_ang": 1.9, "bond_order": 0.38, "charge": -0.73, "hydrogen_bonds_accepted": 0}, {"atoms": "Al6–O9", "group": "OH₂", "length_ang": 1.952, "bond_order": 0.37, "charge": -0.72, "hydrogen_bonds_accepted": 0}, {"atoms": "Al6–O12", "group": "O(C)", "length_ang": 1.9, "bond_order": 0.39, "charge": -0.67, "hydrogen_bonds_accepted": 0}, {"atoms": "Al6–O14", "group": "O(C)", "length_ang": 1.907, "bond_order": 0.39, "charge": -0.66, "hydrogen_bonds_accepted": 1}, {"atoms": "Al6–O17", "group": "OH₂", "length_ang": 1.883, "bond_order": 0.41, "charge": -0.74, "hydrogen_bonds_accepted": 0}]}], "barrier": {"at_25_C_kJ_per_mol": {"ωB97M-V": 78.7, "PBE0-D3(BJ)": 73.5, "r²SCAN-D4": 72.4, "LC-ωPBE-D3(BJ)": 80.2, "ωB97M-V in C-PCM": 85.4}, "range_over_the_methods_kJ_per_mol": 13.0, "that_range_as_percent_of_ωB97M-V's_barrier": 17, "by_ωB97M-V_it_runs": "from intermediate 2 to saddle 3", "its_parts_by_ωB97M-V_kJ_per_mol": {"energy_in_a_vacuum": 48.4, "the_continuum": 27.0, "zero_point_energy": -1.4, "thermal_enthalpy": -4.5, "minus_T_times_entropy": 9.2}, "the_same_rise_by_the_structures'_B3LYP-D4_kJ_per_mol": 74.5}, "rates": [{"celsius": 25, "barrier_by_ωB97M-V_kJ_per_mol": 78.7, "log10_of_the_rate_per_second_with_1_mol_per_L_of_etchant": {"ωB97M-V": -1.0, "PBE0-D3(BJ)": -0.1, "r²SCAN-D4": 0.1, "LC-ωPBE-D3(BJ)": -1.3, "ωB97M-V in C-PCM": -2.2}}, {"celsius": 80, "barrier_by_ωB97M-V_kJ_per_mol": 80.2, "log10_of_the_rate_per_second_with_1_mol_per_L_of_etchant": {"ωB97M-V": 1.0, "PBE0-D3(BJ)": 1.8, "r²SCAN-D4": 1.9, "LC-ωPBE-D3(BJ)": 0.8, "ωB97M-V in C-PCM": 0.0}}], "net_reaction": {"about": "That bond's reaction with the neutral reagent, between separate molecules in the continuum with no explicit water, each at 1 mol/L but for water, which is pure. The form of [OH][Al]([OH])(<-[OH2])[O][Al]([OH])([OH])<-[OH2] that is used has OH(Al) and OH(Al)(Al) in place of the named form's O(Al)(Al) and OH₂(Al), since none was found that is clearly lower by ωB97M-V. Against eight measured equilibria, ωB97M-V's net reactions are 28 kJ/mol (109%) too favourable for the four in which HF replaces a borate's OH, and 6 (47%) off on average for the rest.", "smiles": "O=C(O)C(=O)O + [OH][Al]([OH])(<-[OH2])[O][Al]([OH])([OH])<-[OH2] >> O=C(O)C(=O)[O][Al]([OH])([OH])<-[OH2] + [OH][Al]([OH])([OH])<-[OH2]", "free_energy_at_25_C_kJ_per_mol": {"ωB97M-V": 14.6, "PBE0-D3(BJ)": 17.2, "r²SCAN-D4": 18.2, "LC-ωPBE-D3(BJ)": 17.2, "CCSD(T)": 16.6, "ωB97M-V in C-PCM": 20.9}, "energy_without_thermal_terms_by_ωB97M-V_kJ_per_mol": 21.2}, "other_saddles_or_held_points": {"about": "These are the structures' own B3LYP-D4 energies, with no thermal terms, above the reactants' complex. None is on the paths above.", "list": [{"between": ["intermediate 2", "an intermediate with the bond whole, and a new group other than water on the metal"], "is_a_saddle": true, "energy_kJ_per_mol": 8.0, "changing_bonds_ang": ["O–H 1.14", "O–H 1.03", "O–H 1.53", "O–H 1.31"]}, {"between": ["an intermediate with the bond whole, and a new group other than water on the metal", "an intermediate with the bond whole, and a new group other than water on the metal"], "is_a_saddle": true, "energy_kJ_per_mol": 45.8, "changing_bonds_ang": ["Al–O 3.12"]}, {"between": ["intermediate 1", "an intermediate with the bond whole, and a new group other than water on the metal"], "is_a_saddle": true, "energy_kJ_per_mol": 56.9, "changing_bonds_ang": ["O–H 1.46", "O–H 1.21", "O–H 1.06", "O–H 1.21", "O–H 1.02"]}, {"between": ["the reactants' complex", "an intermediate with the bond whole, and a new group other than water on the metal"], "is_a_saddle": true, "energy_kJ_per_mol": 80.1, "changing_bonds_ang": ["Al–O 2.43"]}]}, "starts_in_the_search": 8121, "series": ["M(OH)₂(H₂O)–OM(OH)₂(H₂O), in which what changes is the element M", "Al(OH)₂(H₂O)–OAl(OH)₂(H₂O) with each etchant"], "structures_ang": {"the separate cluster": ["O 0.049 1.513 2.774", "Al 0.644 0.962 1.247", "O 1.900 2.035 0.735", "O 1.195 -0.788 1.272", "O -0.693 0.722 0.037", "Al -0.977 -0.508 -1.306", "O -2.682 -0.808 -1.462", "O -0.432 0.077 -2.851", "O -0.001 -1.826 -0.615", "H -0.659 1.019 3.208", "H 2.317 1.891 -0.125", "H 0.782 -1.362 0.474", "H 2.133 -1.009 1.392", "H -3.151 -1.209 -0.719", "H 0.498 0.324 -2.942", "H -1.387 1.401 0.088", "H 0.463 -2.435 -1.207"], "the reactants' complex": ["O -0.968 0.576 2.350", "Al -1.651 0.509 0.726", "O -3.013 -0.604 0.706", "O -2.052 2.060 -0.010", "O -0.267 -0.193 -0.186", "Al 1.372 -1.083 0.265", "O 2.024 0.654 0.853", "O 1.919 -0.720 -1.569", "O 2.933 -1.924 0.537", "O 1.184 2.671 -0.529", "C 0.849 2.507 -1.728", "O 1.189 1.583 -2.506", "C -0.084 3.582 -2.317", "O -1.286 3.671 -1.801", "O 0.294 4.319 -3.217", "O 0.739 -1.318 2.102", "O 0.470 -2.723 -0.288", "O -2.052 -3.078 0.305", "H -1.510 2.976 -1.061", "H -3.733 -0.436 0.083", "H -2.932 2.411 0.190", "H -1.565 0.627 3.109", "H 2.982 0.700 0.989", "H 0.334 -2.178 2.298", "H 3.051 -2.317 1.410", "H 1.720 0.204 -1.938", "H -2.455 -2.181 0.481", "H 1.754 1.457 0.294", "H 0.064 -0.608 2.377", "H -0.435 -0.226 -1.140", "H 0.952 -3.545 -0.111", "H 2.850 -0.916 -1.756", "H -0.500 -2.875 -0.042", "H -2.179 -3.583 1.122"], "saddle 1": ["O -0.645 0.068 -2.837", "Al -0.623 0.809 -1.206", "O -2.391 0.134 -0.864", "O 1.047 1.759 -1.488", "O 0.261 -0.666 -0.385", "Al 1.526 -0.963 0.857", "O 1.090 -2.446 1.863", "O 2.089 0.398 1.782", "O 2.972 0.164 -2.209", "O -1.308 -2.341 2.573", "C -1.514 -1.102 2.439", "O -0.596 -0.258 2.244", "C -2.969 -0.599 2.515", "O -3.453 -0.104 1.454", "O -3.554 -0.714 3.610", "O 2.818 -1.585 -0.183", "O -1.506 2.514 -1.802", "O -0.711 1.648 0.541", "H 0.206 -0.002 -3.288", "H -2.669 -0.628 -1.395", "H -1.094 2.965 -2.558", "H 1.829 1.179 -1.778", "H 1.387 -3.313 1.540", "H 2.980 0.697 1.553", "H 3.010 -0.512 -1.473", "H 3.849 0.575 -2.234", "H 0.100 -2.519 2.209", "H -2.757 0.009 0.084", "H 1.356 2.286 -0.734", "H 3.657 -1.838 0.227", "H 0.219 -1.389 -1.031", "H -2.451 2.437 -2.015", "H -0.772 1.001 1.315", "H -1.380 2.337 0.670"], "intermediate 1": ["O 2.247 0.353 2.976", "Al 0.818 0.163 1.993", "O 0.375 -1.560 2.031", "O -0.518 1.258 2.371", "O 1.123 0.570 0.279", "Al -0.150 0.777 -1.093", "O -1.129 2.101 -0.011", "O 0.885 1.961 -1.977", "O -1.595 0.947 -2.417", "O -2.049 -2.268 1.795", "C -2.894 -1.918 0.864", "O -4.037 -2.341 0.832", "C -2.409 -0.924 -0.234", "O -3.214 -0.631 -1.129", "O -1.219 -0.498 -0.113", "O 3.315 1.585 -1.012", "O 0.979 -2.762 -0.371", "O 0.529 -0.793 -2.050", "H 2.516 1.248 3.224", "H -1.088 -1.887 1.769", "H -1.194 0.994 3.010", "H 3.674 2.401 -0.634", "H -0.847 3.019 -0.144", "H 0.639 2.207 -2.877", "H -2.369 0.377 -2.133", "H 0.744 -1.576 -1.447", "H 0.815 -2.360 0.519", "H -1.008 1.891 0.974", "H 1.903 -3.053 -0.355", "H 2.024 0.867 0.014", "H 0.685 -2.083 2.784", "H 2.501 1.862 -1.521", "H 1.319 -0.625 -2.587", "H -1.372 0.698 -3.328"], "saddle 2": ["O 0.373 -2.123 -0.851", "Al -0.432 -0.498 -1.623", "O -1.171 1.236 -2.134", "O -2.213 -0.994 -0.915", "O -0.063 0.315 0.046", "Al -0.568 -0.197 1.683", "O -2.306 0.021 1.532", "O 1.324 0.032 -2.271", "O 0.020 -1.844 1.766", "O 3.575 1.179 3.037", "C 2.470 1.085 2.478", "O 2.249 0.800 1.267", "C 1.203 1.355 3.364", "O 0.071 0.869 2.946", "O 1.305 2.005 4.395", "O -2.597 2.235 -0.141", "O 3.406 -0.448 -0.776", "O -0.892 -1.308 -3.152", "H 0.110 -2.965 -1.252", "H -1.698 1.229 -2.948", "H -2.437 -1.935 -0.980", "H -2.612 1.501 0.518", "H -2.926 -0.233 2.229", "H 2.153 -0.150 -1.717", "H -0.356 -2.493 2.375", "H 0.275 -2.210 0.144", "H 0.850 0.657 0.172", "H -2.460 -0.695 0.006", "H -1.735 1.668 -1.418", "H -3.526 2.399 -0.366", "H 4.225 -0.033 -1.085", "H 1.400 0.940 -2.604", "H -0.171 -1.435 -3.781", "H 3.154 0.035 0.055"], "intermediate 2": ["O 0.279 -2.060 -2.723", "Al -0.641 -0.721 -2.058", "O -0.892 0.669 -3.099", "O -2.144 -1.354 -1.373", "O 0.215 -0.015 -0.641", "Al -0.170 0.136 1.169", "O -2.001 -0.423 0.982", "O -0.676 1.988 0.877", "O 0.290 -1.723 1.456", "O 2.936 1.265 3.294", "C 1.862 0.914 2.818", "O 1.625 0.656 1.576", "C 0.591 0.734 3.709", "O -0.441 0.372 3.026", "O 0.629 0.930 4.919", "O -1.636 2.667 -1.454", "O 1.303 -3.155 -0.478", "O 2.663 1.090 -0.934", "H 0.960 -1.873 -3.385", "H -1.401 0.561 -3.914", "H -2.312 -2.305 -1.435", "H -1.260 3.501 -1.773", "H -2.675 0.258 1.130", "H -1.050 2.262 -0.024", "H -0.331 -2.273 1.957", "H 0.652 -2.287 0.696", "H 1.080 0.411 -0.877", "H -2.192 -0.849 0.067", "H -1.373 1.979 -2.126", "H 2.665 2.021 -1.205", "H 0.960 -2.829 -1.355", "H -1.194 2.436 1.563", "H 2.626 1.108 0.045", "H 1.054 -4.091 -0.431"], "saddle 3": ["O -2.575 0.043 -1.300", "Al -1.102 -0.245 -2.266", "O -0.566 -1.931 -2.105", "O -1.292 0.079 -3.974", "O 0.016 0.811 -1.391", "Al -0.233 0.776 1.342", "O -2.069 0.547 1.082", "O 0.005 -1.027 1.123", "O -0.346 2.442 0.428", "O 3.163 1.509 3.088", "C 2.014 1.313 2.722", "O 1.633 0.989 1.527", "C 0.803 1.438 3.704", "O -0.334 1.196 3.119", "O 0.955 1.732 4.878", "O 2.782 0.512 -0.947", "O 1.699 -2.005 -0.566", "O -1.747 -2.737 0.200", "H -3.357 -0.501 -1.466", "H -0.604 -2.496 -2.889", "H -1.600 0.955 -4.242", "H 3.632 0.888 -1.218", "H -2.359 0.311 0.086", "H -0.761 -1.641 0.889", "H -0.228 2.057 -0.516", "H 0.378 3.074 0.578", "H 0.983 0.703 -1.486", "H -2.634 1.279 1.378", "H 2.625 0.804 -0.023", "H -1.490 -3.636 0.456", "H 2.235 -1.222 -0.820", "H 0.776 -1.377 0.555", "H -1.371 -2.600 -0.710", "H 0.969 -2.043 -1.236"], "the products' complex": ["O 1.217 -0.817 -3.032", "Al 0.013 0.435 -3.389", "O -0.140 0.633 -5.117", "O -1.467 -0.078 -2.548", "O 0.555 1.875 -2.504", "Al 0.498 -0.208 0.788", "O 1.772 -0.741 -0.547", "O -0.900 -0.971 -0.248", "O -0.771 0.362 2.157", "O 3.319 -0.424 3.498", "C 2.393 -0.561 2.704", "O 1.957 0.327 1.880", "C 1.601 -1.905 2.609", "O 0.663 -1.861 1.724", "O 1.876 -2.862 3.324", "O -1.971 -1.906 2.898", "O 0.315 1.496 0.008", "O -1.921 2.589 1.105", "H 1.084 -1.711 -3.375", "H -0.797 1.257 -5.452", "H -2.240 0.504 -2.559", "H -2.018 -2.108 3.846", "H 1.551 -0.807 -1.551", "H -0.941 -1.938 -0.302", "H -1.337 -0.374 2.519", "H -1.355 1.127 1.942", "H 1.380 2.303 -2.773", "H 2.669 -0.384 -0.466", "H -1.157 -2.344 2.586", "H -1.925 3.448 1.558", "H -0.466 2.037 0.275", "H -1.161 -0.594 -1.177", "H -2.759 2.546 0.617", "H 0.463 1.653 -0.997"]}, "run_times": ["search by a learned potential (OrbMol-v2) plus a model of solvation (34 atoms): 918 s on 32 vCPUs (AMD EPYC).", "convergence of saddles, with the descents to their ends, by B3LYP-D4 in C-PCM water, in PySCF, 9 runs (34 atoms): 676 to 1,681 s each on 16 vCPUs (AMD EPYC, Intel Xeon).", "relaxation of the lowest candidates by B3LYP-D4 in C-PCM water, in PySCF, 8 runs (34 atoms): 484 to 1,149 s each on 16 vCPUs (AMD EPYC, Intel Xeon).", "search by a learned potential (OrbMol-v2) plus a model of solvation, 8 runs (15 to 34 atoms): 77 to 3,496 s each on 16 vCPUs (AMD EPYC, Intel Xeon).", "vibrations by B3LYP-D4 in C-PCM water, in PySCF, 7 runs (34 atoms): 1,344 to 1,632 s each on 32 vCPUs (AMD EPYC).", "def2-TZVPD single points in PySCF, in four functionals in SMD water, and in ωB97M-V also in C-PCM and a vacuum, 15 runs (34 atoms): 1,123 to 2,720 s each on 8 vCPUs (AMD EPYC, Intel Xeon).", "relaxation of the lowest candidates by B3LYP-D4 in C-PCM water, in PySCF, 2 runs (17 atoms): 181 to 202 s each on 8 vCPUs (AMD EPYC, Intel Xeon).", "vibrations by B3LYP-D4 in C-PCM water, in PySCF, 5 runs (15 to 17 atoms): 163 to 370 s each on 16 vCPUs (AMD EPYC, Intel Xeon).", "def2-TZVPD single points in PySCF, in four functionals in SMD water, and in ωB97M-V also in C-PCM and a vacuum, 7 runs (8 to 17 atoms): 79 to 547 s each on 4 vCPUs (AMD EPYC, Intel Xeon).", "relaxation of the lowest candidates by B3LYP-D4 in C-PCM water, in PySCF, 6 runs (8 to 17 atoms): 131 to 302 s each on 4 vCPUs (AMD EPYC).", "search by a learned potential (OrbMol-v2) plus a model of solvation, 2 runs (8 to 10 atoms): 61 to 229 s each on 4 vCPUs (AMD EPYC).", "vibrations by B3LYP-D4 in C-PCM water, in PySCF, 2 runs (8 to 10 atoms): 72 to 184 s each on 4 vCPUs (AMD EPYC)."]}